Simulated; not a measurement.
{"formula": "Nb2Te4O13", "space_group": "P-1", "property": "electric field gradients and quadrupole couplings", "method": {"name": "r²SCAN", "program": "dft", "known_error": "In our tests on 74 crystals, 83 quadrupole couplings of various elements lay typically 10% from the measured ones, and within 25% four times in five, though small ones can be far off."}, "notes": ["The gradients are for atoms at rest. Vzz is the tensor's principal value of largest size. A coupling is the size of eQVzz/h, for the isotope's tabulated quadrupole moment Q (Stone, IAEA, INDC(NDS)-0833, 2021). A site's number counts its element's sites in the structure's order.", "Spin–orbit coupling is left out, which can move the gradients at and beside Te. In our tests it moved some heavy elements' by next to nothing, and Bi's in Bi₂Se₃ by over half.", "The remaining notes are on the crystal's structure and ground state.", "In a wide-gap oxide of Ti, V, Nb, Ta, Mo or W, the gap in r²SCAN is typically 0 to 15% below the measured edge of absorption, by our tests."], "caution": "Some of these results are doubtful; see the notes after them.", "structure": {"cell": {"a": 7.586, "b": 12.783, "c": 12.829, "alpha": 115.98, "beta": 90.2, "gamma": 90.25}, "sites": [["Nb", "2i", 0.1051, 0.2815, 0.4652], ["Nb", "2i", 0.1426, 0.7991, 0.9626], ["Nb", "2i", 0.3577, 0.2076, 0.0486], ["Nb", "2i", 0.3943, 0.7028, 0.5269], ["Te", "2i", 0.0505, 0.2353, 0.7122], ["Te", "2i", 0.1223, 0.4677, 0.2988], ["Te", "2i", 0.1281, 0.9859, 0.7988], ["Te", "2i", 0.2006, 0.5469, 0.0101], ["Te", "2i", 0.2875, 0.9468, 0.4813], ["Te", "2i", 0.3747, 0.5523, 0.724], ["Te", "2i", 0.3786, 0.0504, 0.2412], ["Te", "2i", 0.473, 0.2675, 0.8097], ["O", "2i", 0.0397, 0.5098, 0.1004], ["O", "2i", 0.0579, 0.424, 0.6212], ["O", "2i", 0.0631, 0.9286, 0.1102], ["O", "2i", 0.1056, 0.3826, 0.3856], ["O", "2i", 0.1125, 0.8791, 0.8687], ["O", "2i", 0.1255, 0.8994, 0.3511], ["O", "2i", 0.1258, 0.2454, 0.0712], ["O", "2i", 0.1281, 0.7536, 0.561], ["O", "2i", 0.1345, 0.1909, 0.5587], ["O", "2i", 0.1343, 0.7029, 0.0576], ["O", "2i", 0.1891, 0.1427, 0.3301], ["O", "2i", 0.1903, 0.641, 0.8234], ["O", "2i", 0.1916, 0.1393, 0.7529], ["O", "2i", 0.2911, 0.3409, 0.768], ["O", "2i", 0.3129, 0.5637, 0.3861], ["O", "2i", 0.3203, 0.0641, 0.8979], ["O", "2i", 0.3522, 0.6158, 0.6189], ["O", "2i", 0.3668, 0.1177, 0.136], ["O", "2i", 0.3731, 0.3295, 0.5016], ["O", "2i", 0.3736, 0.5991, 0.1476], ["O", "2i", 0.3811, 0.7946, 0.4333], ["O", "2i", 0.3759, 0.8316, 0.9937], ["O", "2i", 0.396, 0.3086, 0.9623], ["O", "2i", 0.4337, 0.8496, 0.6748], ["O", "2i", 0.4373, 0.3495, 0.1906], ["O", "2i", 0.4456, 0.9986, 0.4022]], "relaxed_in": "r²SCAN", "starting_structure": "a measured one from the Crystallography Open Database"}, "values": {"sites": {"Nb1": {"Vzz_1e21_V_per_m2": -8.1, "asymmetry": 0.79, "Vzz_axis": "towards a neighbouring O", "isotope": "93Nb", "quadrupole_coupling_size_MHz": 62.7, "highest_NQR_line_MHz": 9.89}, "Nb2": {"Vzz_1e21_V_per_m2": 8.92, "asymmetry": 0.9, "Vzz_axis": "towards a neighbouring O", "isotope": "93Nb", "quadrupole_coupling_size_MHz": 69.0, "highest_NQR_line_MHz": 10.7}, "Nb3": {"Vzz_1e21_V_per_m2": -8.01, "asymmetry": 0.76, "Vzz_axis": "towards a neighbouring O", "isotope": "93Nb", "quadrupole_coupling_size_MHz": 62.0, "highest_NQR_line_MHz": 9.83}, "Nb4": {"Vzz_1e21_V_per_m2": -7.21, "asymmetry": 0.53, "Vzz_axis": "towards a neighbouring O", "isotope": "93Nb", "quadrupole_coupling_size_MHz": 55.8, "highest_NQR_line_MHz": 9.09}, "Te1": {"Vzz_1e21_V_per_m2": -50.0, "asymmetry": 0.44}, "Te2": {"Vzz_1e21_V_per_m2": -46.1, "asymmetry": 0.16}, "Te3": {"Vzz_1e21_V_per_m2": -49.5, "asymmetry": 0.06}, "Te4": {"Vzz_1e21_V_per_m2": -50.7, "asymmetry": 0.55}, "Te5": {"Vzz_1e21_V_per_m2": -49.3, "asymmetry": 0.29}, "Te6": {"Vzz_1e21_V_per_m2": -47.2, "asymmetry": 0.17}, "Te7": {"Vzz_1e21_V_per_m2": -49.7, "asymmetry": 0.07}, "Te8": {"Vzz_1e21_V_per_m2": -47.7, "asymmetry": 0.28}, "O1": {"Vzz_1e21_V_per_m2": 11.5, "asymmetry": 0.47, "isotope": "17O", "quadrupole_coupling_size_MHz": 7.09, "highest_NQR_line_MHz": 2.05}, "O2": {"Vzz_1e21_V_per_m2": 10.5, "asymmetry": 0.19, "isotope": "17O", "quadrupole_coupling_size_MHz": 6.53, "highest_NQR_line_MHz": 1.94}, "O3": {"Vzz_1e21_V_per_m2": 10.6, "asymmetry": 0.34, "isotope": "17O", "quadrupole_coupling_size_MHz": 6.57, "highest_NQR_line_MHz": 1.93}, "O4": {"Vzz_1e21_V_per_m2": 10.4, "asymmetry": 0.13, "isotope": "17O", "quadrupole_coupling_size_MHz": 6.43, "highest_NQR_line_MHz": 1.92}, "O5": {"Vzz_1e21_V_per_m2": 8.62, "asymmetry": 0.3, "isotope": "17O", "quadrupole_coupling_size_MHz": 5.34, "highest_NQR_line_MHz": 1.57}, "O6": {"Vzz_1e21_V_per_m2": 11.4, "asymmetry": 0.59, "isotope": "17O", "quadrupole_coupling_size_MHz": 7.08, "highest_NQR_line_MHz": 2.01}, "O7": {"Vzz_1e21_V_per_m2": 2.31, "asymmetry": 0.56, "isotope": "17O", "quadrupole_coupling_size_MHz": 1.43, "highest_NQR_line_MHz": 0.407}, "O8": {"Vzz_1e21_V_per_m2": 1.82, "asymmetry": 0.22, "isotope": "17O", "quadrupole_coupling_size_MHz": 1.13, "highest_NQR_line_MHz": 0.335}, "O9": {"Vzz_1e21_V_per_m2": 9.93, "asymmetry": 0.46, "isotope": "17O", "quadrupole_coupling_size_MHz": 6.15, "highest_NQR_line_MHz": 1.78}, "O10": {"Vzz_1e21_V_per_m2": 10.5, "asymmetry": 0.32, "isotope": "17O", "quadrupole_coupling_size_MHz": 6.5, "highest_NQR_line_MHz": 1.91}, "O11": {"Vzz_1e21_V_per_m2": 10.1, "asymmetry": 0.24, "isotope": "17O", "quadrupole_coupling_size_MHz": 6.24, "highest_NQR_line_MHz": 1.85}, "O12": {"Vzz_1e21_V_per_m2": 10.3, "asymmetry": 0.27, "isotope": "17O", "quadrupole_coupling_size_MHz": 6.35, "highest_NQR_line_MHz": 1.88}, "O13": {"Vzz_1e21_V_per_m2": 11.6, "asymmetry": 0.47, "isotope": "17O", "quadrupole_coupling_size_MHz": 7.16, "highest_NQR_line_MHz": 2.06}, "O14": {"Vzz_1e21_V_per_m2": 11.7, "asymmetry": 0.47, "isotope": "17O", "quadrupole_coupling_size_MHz": 7.25, "highest_NQR_line_MHz": 2.09}, "O15": {"Vzz_1e21_V_per_m2": 9.46, "asymmetry": 0.3, "isotope": "17O", "quadrupole_coupling_size_MHz": 5.86, "highest_NQR_line_MHz": 1.73}, "O16": {"Vzz_1e21_V_per_m2": 10.8, "asymmetry": 0.37, "isotope": "17O", "quadrupole_coupling_size_MHz": 6.71, "highest_NQR_line_MHz": 1.96}, "O17": {"Vzz_1e21_V_per_m2": 11.0, "asymmetry": 0.02, "isotope": "17O", "quadrupole_coupling_size_MHz": 6.79, "highest_NQR_line_MHz": 2.04}, "O18": {"Vzz_1e21_V_per_m2": 9.79, "asymmetry": 0.07, "isotope": "17O", "quadrupole_coupling_size_MHz": 6.06, "highest_NQR_line_MHz": 1.82}, "O19": {"Vzz_1e21_V_per_m2": 1.81, "asymmetry": 0.1, "isotope": "17O", "quadrupole_coupling_size_MHz": 1.12, "highest_NQR_line_MHz": 0.336}, "O20": {"Vzz_1e21_V_per_m2": 11.7, "asymmetry": 0.68, "isotope": "17O", "quadrupole_coupling_size_MHz": 7.23, "highest_NQR_line_MHz": 2.02}, "O21": {"Vzz_1e21_V_per_m2": 9.82, "asymmetry": 0.42, "isotope": "17O", "quadrupole_coupling_size_MHz": 6.08, "highest_NQR_line_MHz": 1.77}, "O22": {"Vzz_1e21_V_per_m2": 2.2, "asymmetry": 0.27, "isotope": "17O", "quadrupole_coupling_size_MHz": 1.36, "highest_NQR_line_MHz": 0.402}, "O23": {"Vzz_1e21_V_per_m2": 10.3, "asymmetry": 0.28, "isotope": "17O", "quadrupole_coupling_size_MHz": 6.39, "highest_NQR_line_MHz": 1.89}, "O24": {"Vzz_1e21_V_per_m2": 10.9, "asymmetry": 0.29, "isotope": "17O", "quadrupole_coupling_size_MHz": 6.77, "highest_NQR_line_MHz": 2.0}, "O25": {"Vzz_1e21_V_per_m2": 9.72, "asymmetry": 0.34, "isotope": "17O", "quadrupole_coupling_size_MHz": 6.02, "highest_NQR_line_MHz": 1.77}, "O26": {"Vzz_1e21_V_per_m2": 11.2, "asymmetry": 0.54, "isotope": "17O", "quadrupole_coupling_size_MHz": 6.91, "highest_NQR_line_MHz": 1.97}}}, "ground_state": {"method": "r²SCAN", "program": "dft", "energy_above_hull_meV_per_atom": 0, "magnetic_order": "none"}, "notes_on_the_results": {"notes": ["By Löwdin's projections, Nb1's d orbitals hold 2.99 electrons, and dxy + dx²−y² − (dxz + dyz)/2 − dz² is −0.11, with z along the axis of Vzz; Nb2's d orbitals hold 2.99 electrons, and dxy + dx²−y² − (dxz + dyz)/2 − dz² is +0.11, with z along the axis of Vzz; Nb3's d orbitals hold 2.99 electrons, and dxy + dx²−y² − (dxz + dyz)/2 − dz² is −0.10, with z along the axis of Vzz. These counts move charge from anions to cations, so they compare only between sites with like neighbours, and to about 0.03 electron. A positive imbalance makes Vzz more positive, but uneven p orbitals, which aren't counted, often outweigh it.", "Where the asymmetry is near 1, Vzz's sign and axis say little."]}, "run_times": {"this_property": ["r²SCAN single point with electric field gradients (76 atoms, 45 k-points): 91 s on 16 vCPUs (AMD EPYC).", "r²SCAN single point (76 atoms, 45 k-points): 2.5 min on 16 vCPUs (AMD EPYC).", "Together these used 65 vCPU-minutes."]}}